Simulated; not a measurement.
{"formula": "Sr2MnGaO5", "space_group": "Ima2", "property": "magnetic ground state among collinear orders", "method": {"name": "r²SCAN+U (U = 1.7 eV on Mn)", "program": "dft", "known_error": "On oxides and halides with a U in our tests, it told rightly whether a magnet has a net moment or is an antiferromagnet in 158 of 184, missed measured ordered moments by 0.3 μB on average, and gave an order to 10 of 11 that really have none."}, "notes": ["The moments are spins alone, and a site's is that within a sphere whose radius is about 0.4 of its atom's shortest bond.", "A label such as O3 counts that element's sites, in the structure's order.", "In our tests on oxides, the gap in r²SCAN with a U missed measured ones by 0.5 eV on average, and was about as often too wide as too narrow."], "caution": "Some of these results are doubtful; see the notes after them.", "structure": {"cell": {"a": 16.33, "b": 5.498, "c": 5.355}, "sites": [["Sr", "8c", 0.1122, 0.0134, 0], ["Mn", "4a", 0, 0, 0.5027], ["Ga", "4b", 0.25, 0.5695, 0.9601], ["O", "4b", 0.25, 0.6223, 0.6119], ["O", "8c", 0.0049, 0.7484, 0.7517], ["O", "8c", 0.1457, 0.0423, 0.5196]], "relaxed_in": "r²SCAN+U (U = 1.7 eV on Mn)", "starting_structure": "a measured one from the Crystallography Open Database"}, "values": {"magnetic_order": "antiferromagnetic", "kind_of_order_is_decided_in_this_method": true, "net_moment_μB_per_formula_unit": 0.0, "site_moments_μB": {"Mn": [3.26, -3.26], "O3": [0.03, -0.03]}, "list_of_orders": [{"order": "the ground state's order (spins opposed in all of the Mn–Mn pairs at 3.89 Å and all at 7.99 Å)", "energy_meV_per_magnetic_atom": -1.9}, {"order": "spins opposed in half of the Mn–Mn pairs at 3.89 Å and all at 7.99 Å", "energy_meV_per_magnetic_atom": -1.7}, {"order": "parallel spins", "energy_meV_per_magnetic_atom": 0}, {"order": "spins opposed in half of the Mn–Mn pairs at 3.89 Å and none at 7.99 Å", "energy_meV_per_magnetic_atom": 0.8}]}, "ground_state": {"method": "r²SCAN+U", "program": "dft", "energy_above_hull_meV_per_atom": 0}, "notes_on_the_results": {"notes": ["By their coarse meshes of k-points, the list's energies can be several meV off.", "Spins are opposed in all of the Mn–Mn pairs at 3.84 Å and in none at 5.35 Å. The spins form alternating (110) layers, 2.6 Å apart. The pairs that O bridges at over 140° are Mn–O–Mn at 3.84 Å (175°), all opposed.", "This is the lowest state found from eight collinear starts. The list's distances and energies, per Mn, are from rougher runs with fewer k-points, on the structure relaxed from parallel spins. With the two compared states relaxed and with the full k-points, this state lies 26 meV per Mn below parallel spins. The list leaves out further states, from +1.3 up. In the list, the state at 0 is a metal.", "This order ends lower than in the list, after a relaxation that strains the crystal by up to 2.2% and shifts atoms by up to 0.06 Å.", "The electrons with a U may settle in several states, and this is the lowest that a search found in this cell."]}}